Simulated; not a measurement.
{"formula": "Cr2AlSi3", "space_group": "P4mm", "property": "magnetic ordering temperature, exchange couplings and magnons", "method": {"name": "r²SCAN linear response, with a classical Monte Carlo", "program": "The DFT code and UppASD 6.0.2"}, "notes": ["The spins are turned slightly, with all the electrons free to relax, and the energy is mapped on E = −Σ J e·e over pairs of unit vectors, so a positive J favours parallel spins.", "The Curie–Weiss temperature is much rougher than an ordering temperature, and can have the wrong sign where couplings compete.", "A coupling's neighbours are the number of such pairs that an atom of its first site has, on average.", "An element's sites are numbered as they come in the structure.", "The remaining notes are on the crystal's structure and ground state.", "r²SCAN puts the magnetic metals Cr, Fe and Co too low in energy beside many of their compounds, so one that has been made can seem unstable, most of all where that element is among its competing phases.", "r²SCAN can give a metal moments that are too large, or that the real one lacks, and can choose the wrong order."], "caution": "Some of these results are doubtful; see the notes after them.", "structure": {"cell": {"a": 3.059, "c": 7.769}, "sites": [["Cr", "1a", 0, 0, 0], ["Cr", "1b", 0.5, 0.5, 0.4775], ["Al", "1a", 0, 0, 0.6554], ["Si", "1a", 0, 0, 0.3295], ["Si", "1b", 0.5, 0.5, 0.1573], ["Si", "1b", 0.5, 0.5, 0.8388]], "relaxed_in": "r²SCAN", "starting_structure": "a guess, made by putting other elements into another crystal's structure, and relaxing or resizing it with learned potentials"}, "values": {"curie_temperature_K": 198, "mean_field_temperature_K": 308, "curie_weiss_temperature_K": 294, "model_keeps_the_order": true, "magnon_bandwidth_meV": 391, "spin_wave_stiffness_meV_Å2": 452, "exchange_stiffness_pJ_per_m": 2.5, "mean_spins_with_what_they_induce_μB": {"Cr1": 0.33, "Cr2": 0.66}, "chief_couplings": [{"pair": "Cr1–Cr1", "distance_Å": 3.06, "neighbours": 4, "J_meV": 2.9}, {"pair": "Cr1–Cr1", "distance_Å": 6.12, "neighbours": 4, "J_meV": 1.6}, {"pair": "Cr2–Cr2", "distance_Å": 3.06, "neighbours": 4, "J_meV": 15.7}, {"pair": "Cr2–Cr2", "distance_Å": 4.33, "neighbours": 4, "J_meV": 1.7}, {"pair": "Cr2–Cr2", "distance_Å": 6.12, "neighbours": 4, "J_meV": 4.5}, {"pair": "Cr2–Cr2", "distance_Å": 6.84, "neighbours": 8, "J_meV": -1.2}, {"pair": "Cr2–Cr2", "distance_Å": 8.35, "neighbours": 8, "J_meV": 0.16}, {"pair": "Cr1–Cr2", "distance_Å": 4.29, "neighbours": 4, "J_meV": 2.3}]}, "ground_state": {"method": "r²SCAN", "program": "dft", "energy_above_hull_meV_per_atom": 43, "magnetic_order": "ferromagnetic", "kind_of_order_is_decided_in_this_method": false}, "notes_on_the_results": {"notes": ["In this calculation it is a metal.", "All of one atom's couplings add up to: Cr1 +35.4, Cr2 +89.2 meV. The model fades them out between 12 and 24 Å, and each sum is of the faded ones, though the chief couplings are given whole.", "In the model this order is stable against every small turn, so no spiral, canting or other order lies lower.", "Moments this small change their size as they turn, which the model leaves out, so the temperatures may be wrong by a factor of two or more.", "The magnons are from linear spin-wave theory without anisotropy. Their stiffness is the geometric mean of three principal values that run from 200 to 690 meV Å². The higher magnons would be broadened by the electrons' spin flips. The model holds these small moments at a fixed size, so its magnons may be far off.", "The response is on a k-mesh of 1,152 points, with a smearing of 0.1 eV.", "A metal's distant couplings converge slowly. In our test on 142 metals of up to 16 atoms, by the force theorem, a k-mesh 1.5 times as fine, with the couplings faded out by 36 Å, changed the mean-field temperature by a median 1%. It changed those stiffnesses and magnon speeds that we would give as values by a median 3%, and one in ten by over 14%, and it reversed the order's stability against small turns in 9 of the metals.", "The remaining notes are on the crystal's structure and ground state.", "The magnetic order is undecided, since the lowest states are too close to rank with confidence."]}, "run_times": {"this_property": ["r²SCAN single point (6 atoms, 196 k-points, spin-polarised, light settings): 7 s on 4 vCPUs (AMD EPYC).", "r²SCAN single point with exchange couplings (6 atoms, 1,152 k-points, spin-polarised): 5.1 min on 4 vCPUs (Intel Xeon).", "UppASD, classical Heisenberg Monte Carlo temperature scan with the model's ground state and spin waves (2 spins and 1,590 couplings per cell, supercells of some thousands of spins): 7.1 min on 2 vCPUs (Intel Xeon).", "Together these used 35 vCPU-minutes."]}}